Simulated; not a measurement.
{"formula": "Zr(NH3)F4", "space_group": "P-1", "property": "band gap", "method": {"name": "HSE06, without phonons or spin–orbit coupling, but for the values that name the coupling", "program": "dft"}, "notes": ["Coordinates of k are in the reciprocal axes of the conventional cell."], "structure": {"cell": {"a": 5.957, "b": 7.935, "c": 8.532, "alpha": 106.66, "beta": 104.86, "gamma": 106.31}, "sites": [["Zr", "2i", 0.2171, 0.2888, 0.3714], ["Zr", "2i", 0.2412, 0.7856, 0.3365], ["N", "2i", 0.17, 0.3559, 0.8722], ["N", "2i", 0.2009, 0.8551, 0.821], ["H", "2i", 0.1917, 0.29, 0.9585], ["H", "2i", 0.2142, 0.8865, 0.948], ["H", "2i", 0.2169, 0.4961, 0.9448], ["H", "2i", 0.3008, 0.7722, 0.796], ["H", "2i", 0.2944, 0.3458, 0.8109], ["H", "2i", 0.2919, 0.9774, 0.8097], ["F", "2i", 0.01, 0.7053, 0.4751], ["F", "2i", 0.0912, 0.9949, 0.342], ["F", "2i", 0.1418, 0.4835, 0.2624], ["F", "2i", 0.2485, 0.1699, 0.1448], ["F", "2i", 0.2889, 0.7434, 0.1099], ["F", "2i", 0.3936, 0.5733, 0.5839], ["F", "2i", 0.4239, 0.2676, 0.6053], ["F", "2i", 0.453, 0.951, 0.6108]], "relaxed_in": "r²SCAN+rVV10", "starting_structure": "a calculated one from the Materials Project"}, "values": {"band_gap_eV": 6.81, "gap_type": "indirect", "valence_top_at": "Γ", "conduction_bottom_at": "zone-boundary point k = (0.5, 0, 0)", "least_direct_gap_eV": 7.0, "least_direct_gap_at": "Γ", "band_gap_with_spin_orbit_eV": 6.81}, "ground_state": {"method": "r²SCAN+rVV10", "program": "dft", "energy_above_hull_meV_per_atom": 0, "band_gap_eV": 5.48, "magnetic_order": "none"}, "notes_on_the_results": {"notes": ["Spin–orbit coupling doesn't change the gap in r²SCAN on this structure, and so is taken not to change HSE06's."], "on_the_method": {"known_error": "In our tests on 19 halides to which it gave over 6 eV, HSE06 was 2 eV narrower than the measured gap on average."}}, "run_times": {"this_property": ["HSE06 single point with band energies (36 atoms, 16 k-points, bands at 4 k-points): 26 s on 16 vCPUs (AMD EPYC).", "r²SCAN single point, 2 runs (36 atoms): 9 s (36 k-points) and 16 s (120 k-points) on 16 vCPUs (AMD EPYC).", "r²SCAN single point with band energies, 3 runs (36 atoms, 36 k-points): from 9 s (bands at 15 k-points) to 25 s (bands at 145 k-points) on 16 vCPUs (AMD EPYC), summing to 47 s.", "r²SCAN+SOC single point with band energies (36 atoms, 36 k-points, with a search for the band edges over many further k-points): 27 s on 16 vCPUs (AMD EPYC).", "Together these used 33 vCPU-minutes.", "Of these, the runs added for a study of the band edges with spin–orbit coupling (methods run: r²SCAN, r²SCAN+SOC) used 26 vCPU-minutes.", "A calculation may also rest on runs that weren't added for it."]}}